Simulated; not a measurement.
{"formula": "Fr2SnAt2Cl2", "space_group": "I4/mmm", "property": "spin–orbit splittings at the band edges", "method": {"name": "r²SCAN with spin–orbit coupling", "program": "dft", "known_error": "In our tests on 11 semiconductors with no atom heavier than tellurium, r²SCAN's split-off energies were typically 5% under the measured ones (in Carrier and Wei, arXiv:cond-mat/0403409), while its gaps are usually too narrow, and its spin splittings have had only one test against measurement (Sakano et al., arXiv:1205.3005)."}, "notes": ["The bands, and so the gap, were made self-consistent with spin–orbit coupling, with no atom moved.", "The crystal has an inversion, which with time reversal keeps every level twofold, so no band's spins are split.", "Coordinates of k are in the reciprocal axes of the conventional cell.", "The remaining notes are on the crystal's structure and ground state.", "Nearly all the compounds of At and Fr from which the hull is built are copies of like elements' compounds, so a missing competing phase is likelier than usual.", "Spin–orbit coupling, left out unless a result names it, is strong in At. In our r²SCAN tests it raised four astatides' formation energies by 0.2 eV per At atom, lowered KAtF₄'s by as much, and narrowed the astatides' gaps by up to 0.9 eV.", "The gap in r²SCAN+rVV10 is typically 20 to 30% too narrow, by our tests.", "With spin–orbit coupling a gap in r²SCAN+rVV10 is usually too narrow, so it needn't be nearer the real one than the gap without."], "structure": {"cell": {"a": 5.63, "c": 19.291}, "sites": [["Fr", "4e", 0, 0, 0.3742], ["Sn", "2a", 0, 0, 0], ["At", "4e", 0, 0, 0.1682], ["Cl", "4c", 0, 0.5, 0]], "relaxed_in": "r²SCAN+rVV10", "starting_structure": "a guess, made by putting other elements into another crystal's structure, with its cell estimated from like compounds, by learned potentials and a fit to DFT's volumes"}, "values": {"r²SCAN_gap_without_the_coupling_eV": 1.7, "r²SCAN_gap_with_the_coupling_eV": 1.37, "valence_top_at": "zone-boundary point k = (0.5, 0.5, 0)", "conduction_bottom_at": "zone-boundary point k = (0.5, 0.5, 0)", "valence_spin_splitting_meV": 0, "valence_spin_splitting_coefficient_α_eV_Å": 0, "conduction_spin_splitting_meV": 0, "conduction_spin_splitting_coefficient_α_eV_Å": 0}, "ground_state": {"method": "r²SCAN+rVV10", "program": "dft", "energy_above_hull_meV_per_atom": 0, "magnetic_order": "none"}, "notes_on_the_results": {"notes": ["Without the coupling, neither edge is a threefold level that lies clear of the other bands, so no split-off energy is given."]}, "run_times": {"this_property": ["r²SCAN single point, 2 runs (7 atoms): 7 s (32 k-points) and 14 s (147 k-points) on 4 vCPUs (Intel Xeon).", "r²SCAN single point with band energies, 2 runs (7 atoms, 32 k-points): 16 s (bands at 16 k-points) and 20 s (bands at 51 k-points) on 4 vCPUs (Intel Xeon).", "r²SCAN+SOC single point with band energies (7 atoms, 32 k-points, with a search for the band edges over many further k-points): 53 s on 16 vCPUs (AMD EPYC).", "Together these used 18 vCPU-minutes."]}}